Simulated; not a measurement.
{"material": "amorphous Al₇₃Ti₂₂La₅ oxide", "family": "optical oxide films and glasses", "design": {"base": "Al", "second": "Ti", "second_percent": 22, "third": "La", "third_percent": 5, "fourth": null, "fourth_percent": 0}, "nominal_atomic_percent": {"Al": 27.97, "La": 1.92, "O": 61.69, "Ti": 8.43}, "method": "The learned potential PET-MAD-S 1.6 cooled 6 melts of about 100 atoms (starting temperature 3000 to 3800 K) at 67 to 84 K/ps, with its pressure corrected to DFT's, to 45% of their starting temperature, and then to 300 K in a few ps. r²SCAN+rVV10 then relaxed each glass's atoms and volume at 0 K. Springs kept the hot anions from pairing. So fast a quench leaves more disorder than a real glass has, and the composition may really crystallise or unmix. VASP then calculated the cells in r²SCAN+rVV10 at one k-point, without spin. A cell counts as relaxed if no force is over 0.15 eV/Å. A learned potential proposes how the ions follow a strain or a field, and directions in which it slides are pinned. That can leave one cell's modulus a fifth too high. The moduli are Voigt's averages, an upper bound. Neighbours are counted within 1.32 times the cation's usual distance to its three nearest anions, and their means are over the cations. The mean bond length averages each kind of bond's median. The formation energy is from the elements' crystals and molecules, whose runs had their own cutoff and k-meshes, with no correction. The electrons' responses are plain r²SCAN's. The spectrum is of independent electrons on a finer mesh, with the empty bands raised by HSE06's shift. Tauc's line is fitted where α is 30,000 to 200,000 per cm, and no gap is given where it ends well below the cells' lowest transitions. The index is at 633 nm, from ε∞ in a finite field, with that spectrum's dispersion.", "check_against_measurements": {"summary": "Against measurements on dense films and bulk glasses of oxides and oxynitrides, this method's mean error, and its root-mean-square error in a change, were: density 1% low and 5% (45 cases); Young's modulus 18% low and 21% (29 cases); index 1% high and 3% (34 cases); dielectric constant κ 3% low and 37% (76 cases); Tauc gap 13% low and 23% (31 cases, and 1 with no value). Over amorphous materials of all sorts, they were 1% high and 2% for 50 bond lengths, and 1% high and 13% for 53 coordination numbers. No formation energy or thermal conductivity was compared.", "properties": {"density": {"bar": "met", "least_change_taken_as_resolved": "12%"}, "Young's modulus": {"bar": "missed, with an error in a change of 21% (23% among films), against a bar of 11% and 64% for predicting no change", "least_change_taken_as_resolved": "26%"}, "refractive index": {"bar": "missed, with an error in a change of 4.1% among films, against a bar of 3.5% and 19% for predicting no change", "least_change_taken_as_resolved": "7%"}, "dielectric constant κ": {"bar": "missed, with an error in a change of 37% (45% among films), against a bar of 15% and 90% for predicting no change", "least_change_taken_as_resolved": "57%"}, "Tauc gap": {"bar": "missed, with an error in a change of 23%, against a bar of 9% and 39% for predicting no change", "least_change_taken_as_resolved": "26%"}, "mean bond length": {"bar": "missed, with an error in a change of 2.7% among films, against a bar of 2% and 22% for predicting no change", "least_change_taken_as_resolved": "4%"}, "mean coordination number": {"bar": "missed, with an error in a change of 13% (15% among films), against a bar of 10% and 69% for predicting no change", "least_change_taken_as_resolved": "17%"}}}, "density_g_per_cm3": {"mean": 3.512, "standard_error": 0.04, "cells": 6}, "youngs_modulus_gpa": {"mean": 128.867, "standard_error": 6.883, "cells": 6}, "refractive_index": {"mean": 1.842, "standard_error": 0.012, "cells": 4}, "static_dielectric_constant": {"mean": 12.521, "standard_error": 0.589, "cells": 4}, "tauc_gap_ev": {"mean": 4.502, "standard_error": 0.126, "cells": 4}, "mean_coordination": {"mean": 4.926, "standard_error": 0.051, "cells": 6}, "mean_bond_length_angstrom": {"mean": 1.893, "standard_error": 0.006, "cells": 6}, "formation_energy_ev_per_atom": {"mean": -3.265, "standard_error": 0.006, "cells": 6}, "reuss_lower_bound_on_youngs_modulus_gpa": 113.515, "neighbours": {"Al": {"O": {"number": 4.613, "median_distance_angstrom": 1.808}}, "La": {"O": {"number": 7.667, "median_distance_angstrom": 2.511}}, "O": {"Al": {"number": 2.095, "median_distance_angstrom": 1.808}, "La": {"number": 0.249, "median_distance_angstrom": 2.511}, "Ti": {"number": 0.719, "median_distance_angstrom": 1.928}}, "Ti": {"O": {"number": 5.32, "median_distance_angstrom": 1.928}}}, "spectrum": {"note": "Near and below the gap it includes the defect states that so fast a quench leaves.", "photon_energy_ev": [3.5, 4.0, 4.5, 5.0, 5.5, 6.0, 6.5, 7.0, 7.5], "epsilon_2": [0.0, 0.002, 0.032, 0.288, 0.966, 1.679, 1.947, 2.157, 2.341]}, "notes_on_the_results": {"remarks": ["HSE06's highest filled and lowest empty levels at Γ, which may be a defect's, lie 4.04, 4.54, 4.64, 4.25 eV apart in the cells. It puts the six levels on each side of the gap 1.31 eV further apart, on average, than r²SCAN does.", "Tauc's line is fitted to the cells' mean r²SCAN spectrum of independent electrons, raised by that much, where α is 30,000 to 200,000 cm⁻¹. α first reaches 10,000 cm⁻¹ at 4.70 eV and 100,000 cm⁻¹ at 5.45 eV.", "The cells' own indices are 1.874, 1.845, 1.816, 1.833, and those cells' mean density is 3.483 g/cm³."]}, "run_times": ["melt and quench on the learned potential PET-MAD-S 1.6 (with VASP's single points, to correct its pressure), 6 runs (99 to 102 atoms): 8,140 to 8,515 s each on 4 vCPUs (AMD EPYC).", "r²SCAN+rVV10 relaxation in VASP, 6 runs (99 to 102 atoms): 578 to 3,142 s each on 16 vCPUs (AMD EPYC).", "r²SCAN response to a field in VASP, 4 runs (99 to 102 atoms): 1,748 to 2,635 s each on 16 vCPUs (AMD EPYC).", "r²SCAN+rVV10 force constants in VASP, 4 runs (99 to 102 atoms): 700 to 1,117 s each on 16 vCPUs (AMD EPYC).", "r²SCAN+rVV10 elastic constants in VASP, 6 runs (99 to 102 atoms): 1,018 to 1,874 s each on 16 vCPUs (AMD EPYC).", "HSE06 levels in VASP, 4 runs (99 to 102 atoms): 130 to 306 s each on 16 vCPUs (AMD EPYC, Intel Xeon).", "r²SCAN optical spectrum in VASP, 4 runs (99 to 102 atoms): 701 to 846 s each on 16 vCPUs (AMD EPYC)."]}